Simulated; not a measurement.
{"series": "Permittivity and gap: rutile TiO₂ with 2 Al for Ti and 1 O vacancy in 8 formula units, in the lowest arrangement found, as a (hkl) film strained 50% of the way to the lattice of RuO₂", "what_changes": "the film's plane", "about": "These values are gathered from the members' own records, and the series may have further members that aren't given here. A pair of members is compared in the methods that have both. The methods disagree on it if two put it in opposite orders, each by more than any stated margin, and it's otherwise too close to tell if one is within that margin. Signs are counted likewise. A percentage is null where the mean size is within the margin. Agreement between methods doesn't show that they're right.", "quantities": [{"quantity": "1000 over the static permittivity normal to the film", "methods_and_checks": ["DFT in VASP at 0 K, in small ordered cells, from structures that the learned potential PET-MAD proposed. Each functional has its own relaxations. A ferroelectric cell's permittivity is that of one frozen domain. So a dopant or strain that makes it more polar can lower it here, and yet raise it at room temperature, by bringing the Curie point nearer. No such permittivity has a check against measurements. Of the checks against measurements that bear on such cells, r²SCAN+rVV10 passed 1 and missed 4, as the members' records say. It missed the check of changes with doping and alloying. A doped cell is one arrangement in one shape of cell, either of which can decide the sign of a change. Undoped rutile TiO₂ is much too soft here. Its permittivity in r²SCAN+rVV10 is about 270 along a and 440 along c, against a measured 90 and 167 at room temperature, and 115 and 251 at 4 K (Samara and Peercy). So it probably turns polar too readily with strain or dopants. In PBEsol even the stress-free crystal distorts, by its vibration at (½, ½, ¼), which the real one doesn't."], "members": [{"member": "(101)", "note": "As the cell repeats, its added Al atoms form endless sheets of sites under 4.7 Å apart. By formal charges, its ions' shifts give a polarisation in µC/cm² of 12.1 in r²SCAN+rVV10, 13.2 in PBEsol and 11.1 in the LDA. Since the film keeps the shear of its dopants' order, lengths in its plane differ by up to 1.2% in r²SCAN+rVV10 from those of an unsheared film on that electrode, whose permittivity could differ by tens of percent. Its own record lists a doubt.", "r²SCAN+rVV10": 16.9, "PBEsol": 14.9, "LDA": 17.0}, {"member": "(110)", "note": "As the cell repeats, its added Al atoms form endless sheets of sites under 4.7 Å apart. By formal charges, its ions' shifts give a polarisation in µC/cm² of 13.7 in r²SCAN+rVV10, 15.1 in PBEsol and 12.9 in the LDA. Since the film keeps the shear of its dopants' order, lengths in its plane differ by up to 1.5% in r²SCAN+rVV10 from those of an unsheared film on that electrode, whose permittivity could differ by tens of percent. Its own record lists a doubt.", "r²SCAN+rVV10": 31.6, "PBEsol": 33.4, "LDA": 29.3}], "agreement": {"margin": 0.4, "all methods": {"on_each_member's_sign": {"agree": 2, "disagree": 0}, "on_each_pair's_order": {"agree": 1, "disagree": 0}}, "PBEsol against r²SCAN+rVV10": {"on_each_member's_sign": {"agree": 2, "disagree": 0}, "on_each_pair's_order": {"agree": 1, "disagree": 0}, "mean_difference": -0.1, "mean_absolute_difference_as_percent_of_the_mean_size": 7.8, "mean_absolute_difference_in_changes_between_members_as_percent_of_their_mean_size": 25.9}, "LDA against r²SCAN+rVV10": {"on_each_member's_sign": {"agree": 2, "disagree": 0}, "on_each_pair's_order": {"agree": 1, "disagree": 0}, "mean_difference": -1.1, "mean_absolute_difference_as_percent_of_the_mean_size": 4.9, "mean_absolute_difference_in_changes_between_members_as_percent_of_their_mean_size": 16.3}}}, {"quantity": "1000 over the mean static permittivity", "methods_and_checks": ["DFT in VASP at 0 K, in small ordered cells, from structures that the learned potential PET-MAD proposed. Each functional has its own relaxations. A ferroelectric cell's permittivity is that of one frozen domain. So a dopant or strain that makes it more polar can lower it here, and yet raise it at room temperature, by bringing the Curie point nearer. No such permittivity has a check against measurements. Of the checks against measurements that bear on such cells, r²SCAN+rVV10 passed 1 and missed 4, as the members' records say. It missed the check of changes with doping and alloying. A doped cell is one arrangement in one shape of cell, either of which can decide the sign of a change. Undoped rutile TiO₂ is much too soft here. Its permittivity in r²SCAN+rVV10 is about 270 along a and 440 along c, against a measured 90 and 167 at room temperature, and 115 and 251 at 4 K (Samara and Peercy). So it probably turns polar too readily with strain or dopants. In PBEsol even the stress-free crystal distorts, by its vibration at (½, ½, ¼), which the real one doesn't."], "members": [{"member": "(101)", "note": "As the cell repeats, its added Al atoms form endless sheets of sites under 4.7 Å apart. By formal charges, its ions' shifts give a polarisation in µC/cm² of 12.1 in r²SCAN+rVV10, 13.2 in PBEsol and 11.1 in the LDA. Since the film keeps the shear of its dopants' order, lengths in its plane differ by up to 1.2% in r²SCAN+rVV10 from those of an unsheared film on that electrode, whose permittivity could differ by tens of percent. Its own record lists a doubt.", "r²SCAN+rVV10": 23.6, "PBEsol": 22.0, "LDA": 23.0}, {"member": "(110)", "note": "As the cell repeats, its added Al atoms form endless sheets of sites under 4.7 Å apart. By formal charges, its ions' shifts give a polarisation in µC/cm² of 13.7 in r²SCAN+rVV10, 15.1 in PBEsol and 12.9 in the LDA. Since the film keeps the shear of its dopants' order, lengths in its plane differ by up to 1.5% in r²SCAN+rVV10 from those of an unsheared film on that electrode, whose permittivity could differ by tens of percent. Its own record lists a doubt.", "r²SCAN+rVV10": 19.7, "PBEsol": 18.9, "LDA": 19.1}], "agreement": {"margin": 0.4, "all methods": {"on_each_member's_sign": {"agree": 2, "disagree": 0}, "on_each_pair's_order": {"agree": 1, "disagree": 0}}, "PBEsol against r²SCAN+rVV10": {"on_each_member's_sign": {"agree": 2, "disagree": 0}, "on_each_pair's_order": {"agree": 1, "disagree": 0}, "mean_difference": -1.2, "mean_absolute_difference_as_percent_of_the_mean_size": 5.5, "mean_absolute_difference_in_changes_between_members_as_percent_of_their_mean_size": 20.5}, "LDA against r²SCAN+rVV10": {"on_each_member's_sign": {"agree": 2, "disagree": 0}, "on_each_pair's_order": {"agree": 1, "disagree": 0}, "mean_difference": -0.6, "mean_absolute_difference_as_percent_of_the_mean_size": 2.8, "mean_absolute_difference_in_changes_between_members_as_percent_of_their_mean_size": 0.0}}}, {"quantity": "the permittivity between fields of ±1 MV/cm normal to the film", "methods_and_checks": ["DFT in VASP at 0 K, in small ordered cells, from structures that the learned potential PET-MAD proposed. Each functional has its own relaxations. Of the checks against measurements that bear on such cells, r²SCAN+rVV10 passed none and missed 1, as the members' records say. A doped cell is one arrangement in one shape of cell, either of which can decide the sign of a change."], "members": [{"member": "(101)", "note": "As the cell repeats, its added Al atoms form endless sheets of sites under 4.7 Å apart. Since the film keeps the shear of its dopants' order, lengths in its plane differ by up to 1.2% in r²SCAN+rVV10 from those of an unsheared film on that electrode, whose permittivity could differ by tens of percent. Its own record lists a doubt.", "r²SCAN+rVV10": 58.4, "PBEsol": 65.9, "LDA": 58.2}, {"member": "(110)", "note": "As the cell repeats, its added Al atoms form endless sheets of sites under 4.7 Å apart. Since the film keeps the shear of its dopants' order, lengths in its plane differ by up to 1.5% in r²SCAN+rVV10 from those of an unsheared film on that electrode, whose permittivity could differ by tens of percent. Its own record lists a doubt.", "r²SCAN+rVV10": 32.0, "PBEsol": 30.1, "LDA": 34.6}], "agreement": {"margin": 1.7, "all methods": {"on_each_member's_sign": {"agree": 2, "disagree": 0}, "on_each_pair's_order": {"agree": 1, "disagree": 0}}, "PBEsol against r²SCAN+rVV10": {"on_each_member's_sign": {"agree": 2, "disagree": 0}, "on_each_pair's_order": {"agree": 1, "disagree": 0}, "mean_difference": 2.8, "mean_absolute_difference_as_percent_of_the_mean_size": 10.4, "mean_absolute_difference_in_changes_between_members_as_percent_of_their_mean_size": 35.6}, "LDA against r²SCAN+rVV10": {"on_each_member's_sign": {"agree": 2, "disagree": 0}, "on_each_pair's_order": {"agree": 1, "disagree": 0}, "mean_difference": 1.2, "mean_absolute_difference_as_percent_of_the_mean_size": 3.1, "mean_absolute_difference_in_changes_between_members_as_percent_of_their_mean_size": 10.6}}}, {"quantity": "the gap, in eV", "methods_and_checks": ["DFT in VASP at 0 K, in small ordered cells, from structures that the learned potential PET-MAD proposed. Each functional has its own relaxations, but for the hybrids and any G₀W₀, which are on the r²SCAN+rVV10 structures. Of the checks against measurements that bear on such cells, HSE06 passed 1 and missed none, as the members' records say. A doped cell is one arrangement in one shape of cell, either of which can decide the sign of a change."], "members": [{"member": "(101)", "note": "As the cell repeats, its added Al atoms form endless sheets of sites under 4.7 Å apart. Since the film keeps the shear of its dopants' order, lengths in its plane differ by up to 1.2% in r²SCAN+rVV10 from those of an unsheared film on that electrode, whose permittivity could differ by tens of percent. Its own record lists a doubt.", "r²SCAN+rVV10": 2.57, "PBEsol": 2.18, "LDA": 2.14, "HSE06": 3.81, "dielectric-dependent hybrid": 3.78}, {"member": "(110)", "note": "As the cell repeats, its added Al atoms form endless sheets of sites under 4.7 Å apart. Since the film keeps the shear of its dopants' order, lengths in its plane differ by up to 1.5% in r²SCAN+rVV10 from those of an unsheared film on that electrode, whose permittivity could differ by tens of percent. Its own record lists a doubt.", "r²SCAN+rVV10": 2.58, "PBEsol": 2.21, "LDA": 2.17, "HSE06": 3.85, "dielectric-dependent hybrid": 3.82}], "agreement": {"margin": 0.02, "all methods": {"on_each_member's_sign": {"agree": 2, "disagree": 0}, "on_each_pair's_order": {"agree": 0, "disagree": 0, "too_close_to_tell": 1}}, "PBEsol against r²SCAN+rVV10": {"on_each_member's_sign": {"agree": 2, "disagree": 0}, "on_each_pair's_order": {"agree": 0, "disagree": 0, "too_close_to_tell": 1}, "mean_difference": -0.38, "mean_absolute_difference_as_percent_of_the_mean_size": 14.8, "mean_absolute_difference_in_changes_between_members_as_percent_of_their_mean_size": null}, "LDA against r²SCAN+rVV10": {"on_each_member's_sign": {"agree": 2, "disagree": 0}, "on_each_pair's_order": {"agree": 0, "disagree": 0, "too_close_to_tell": 1}, "mean_difference": -0.42, "mean_absolute_difference_as_percent_of_the_mean_size": 16.3, "mean_absolute_difference_in_changes_between_members_as_percent_of_their_mean_size": null}, "HSE06 against r²SCAN+rVV10": {"on_each_member's_sign": {"agree": 2, "disagree": 0}, "on_each_pair's_order": {"agree": 0, "disagree": 0, "too_close_to_tell": 1}, "mean_difference": 1.26, "mean_absolute_difference_as_percent_of_the_mean_size": 48.7, "mean_absolute_difference_in_changes_between_members_as_percent_of_their_mean_size": null}, "dielectric-dependent hybrid against r²SCAN+rVV10": {"on_each_member's_sign": {"agree": 2, "disagree": 0}, "on_each_pair's_order": {"agree": 0, "disagree": 0, "too_close_to_tell": 1}, "mean_difference": 1.22, "mean_absolute_difference_as_percent_of_the_mean_size": 47.6, "mean_absolute_difference_in_changes_between_members_as_percent_of_their_mean_size": null}}}]}